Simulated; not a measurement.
{"formula": "CaCo2B2", "space_group": "Fddd", "property": "orbital make-up of the electronic states", "method": {"name": "r²SCAN, with Löwdin's projections of the states", "program": "our DFT code", "known_error": "In our tests on 61 crystals, our DFT code and VASP agreed within 0.05 eV on a centre and 1 point on a share nine times in ten, but another choice of orbitals often changes a share by 10 to 60% of itself, and typically moves a centre by 0.1 eV, or by 0.3 for an early metal's d and 0.7 for a metal's p."}, "notes": ["Our DFT code projects the states on free atoms' orbitals, made orthogonal by Löwdin's method, and our own script averages over energy, so counts and shares are approximate.", "A shell's centre is the mean energy of the middle 80% of its filled states, over all its element's atoms, and its marks are the means around their 10% and 90% points. Its count includes its share of the bonds, so a formally empty shell has one too.", "Energies are from the Fermi level, and states are counted down to −12 eV, or −17 for B 2p. A shell may have gaps between its marks, so its centre is a mean and needn't be a level. Weight in a distant band can pull a mark far out, and the centre too.", "Densities of states are of both spins, and are converged to about 5%, except beside narrow peaks and in dips. Those at the Fermi level are averaged over about 0.1 eV, so beside a steep edge they take in its tail.", "The rest of the states lies in shells that aren't named, such as most elements' outer s, or in no orbital, as between the atoms. Most metals' empty p shells aren't projected on, so their neighbours' counts and shares take in part of that weight.", "The empty d shell of Ca is projected on for the shares, and not for the counts.", "The d shell of Ca is wide enough to take in part of the neighbours' states, so its weight at the Fermi level can be too high.", "The remaining notes are on the crystal's structure and ground state.", "r²SCAN puts the magnetic metals Cr, Fe and Co too low in energy beside many of their compounds, so one that has been made can seem unstable, most of all where that element is among its competing phases."], "caution": "The crystal's structure or ground state is in some doubt; see the notes after the results.", "structure": {"origin_choice": 2, "cell": {"a": 5.57, "b": 8.647, "c": 9.905}, "sites": [["Ca", "8a", 0.125, 0.125, 0.125], ["Co", "16g", 0.125, 0.125, 0.4978], ["B", "16f", 0.125, 0.4495, 0.125]], "relaxed_in": "r²SCAN", "starting_structure": "a calculated one from the Alexandria database"}, "values": {"filled_shells": {"Co 3d": {"electrons_per_atom": 7.9, "centre_eV": -2.23, "lower_mark_eV": -4.4, "upper_mark_eV": -0.9}, "B 2p": {"electrons_per_atom": 2.7, "centre_eV": -3.34, "lower_mark_eV": -5.4, "upper_mark_eV": -1.4}}, "states_at_the_fermi_level_per_eV_per_atom": 0.2, "mean_states_per_eV_per_atom_in_ranges_from_the_fermi_level": {"−1.5 to 0 eV": 0.9, "−0.3 to 0 eV": 0.25, "0 to 0.3 eV": 0.22, "0 to 1.5 eV": 0.42}, "shares_at_the_fermi_level_percent": {"Co 3d": 56, "B 2p": 24, "Ca 3d": 11, "the rest": 9}, "states_at_the_fermi_level_per_eV_per_atom_of_its_element": {"Ca 3d": 0.11, "Co 3d": 0.28, "B 2p": 0.12}}, "ground_state": {"method": "r²SCAN", "program": "our DFT code", "energy_above_hull_meV_per_atom": 33, "magnetic_order": "none"}, "notes_on_the_results": {"notes": ["Within 1.5 eV of the Fermi level the density of states, per eV and atom and averaged over about 0.1 eV, is highest (1.92) at −1.35 eV. It stays above half of that from −1.68 to −0.88 eV, which reaches beyond those 1.5 eV. Within 1.5 eV of the Fermi level it is lowest (0.18) at +0.10 eV.", "The remaining notes are on the crystal's structure and ground state.", "The crystal lies 33 meV per atom above another structure of this formula, one from OQMD in space group I4/mmm."]}, "run_times": {"this_property": ["Our DFT code, r²SCAN single point with density of states, 2 runs (10 atoms, 9×9×9 k-mesh, 16×16×16 k-mesh for the density of states): 30 to 39 s each on 16 vCPUs (Intel Xeon).", "Of these, the runs added for the analysis of the shells (methods run: r²SCAN) used 8.0 vCPU-minutes.", "Of these, the runs added for the analysis of the Fermi level (methods run: r²SCAN) used 10 vCPU-minutes.", "A calculation may also rest on runs that weren't added for it."]}}